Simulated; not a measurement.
{"formula": "NaEr(PO4)F", "space_group": "C2/m", "property": "effective masses", "method": {"name": "r²SCAN without spin–orbit coupling or phonons, as the bare bands' conductivity masses, averaged over each edge's carriers at 300 K", "program": "Our DFT code and BoltzTraP2 26.3.1"}, "notes": ["A carrier's mass is the harmonic mean over directions.", "The distance to the next band is the least at one k-point, among the states within 0.1 eV of the edge.", "Real 4f levels, which are left out, can lie within the gap, and then take the place of a band edge.", "Coordinates of k are in the reciprocal axes of the conventional cell.", "The remaining notes are on the crystal's structure and ground state.", "Er is calculated as trivalent, with its 4f electrons held in the core, so their moment and levels are left out. Its PAW file is pslibrary's, regenerated with an added f projector that was set by agreement with VASP.", "The gap in r²SCAN is usually too narrow, but the 4f levels that are left out, above all Pr's and Tb's, can really lie inside a wide gap, and make the real one narrower still."], "caution": "Some of these results are doubtful; see the notes after them.", "structure": {"cell": {"a": 8.849, "b": 6.876, "c": 6.423, "beta": 106.17}, "sites": [["Na", "4g", 0, 0.2058, 0], ["Er", "4i", 0.2165, 0, 0.6158], ["P", "4i", 0.3462, 0, 0.2236], ["O", "4i", 0.2418, 0, 0.9894], ["O", "4i", 0.4802, 0, 0.7715], ["O", "8j", 0.1949, 0.3232, 0.654], ["F", "4i", 0.0186, 0, 0.3118]], "relaxed_in": "r²SCAN", "starting_structure": "a measured one from the Crystallography Open Database"}, "values": {"electron_mass_mₑ": 0.51, "electron_masses_by_direction_mₑ": {"at 4° from the normal to the bc plane": 0.48, "along b": 0.5, "at 4° from c": 0.54}, "electron_density_of_states_mass_mₑ": 0.5, "effective_density_of_conduction_states_at_300_K_per_cm3": 8.9e+18, "conduction_bottom_at": "Γ", "distance_to_the_next_conduction_band_eV": 1.09, "hole_mass_mₑ": 6.9, "hole_masses_by_direction_mₑ": {"at 19° from the normal to the ab plane": 3.6, "along b": 12, "at 19° from a": 15}, "hole_density_of_states_mass_mₑ": 13, "effective_density_of_valence_states_at_300_K_per_cm3": 1.1e+21, "valence_top_at": "near k = (0.48, 0, 0.29)", "distance_to_the_next_valence_band_eV": 0.0}, "ground_state": {"method": "r²SCAN", "program": "our DFT code", "energy_above_hull_meV_per_atom": 2, "magnetic_order_without_4f_moments": "none"}, "notes_on_the_results": {"on_the_method": {"known_error": "We have no test on bands as narrow as its holes', whose masses depend strongly on the functional, and whose real carriers often hop as small polarons."}}, "run_times": {"this_property": ["Our DFT code, r²SCAN single point with band energies, 5 runs (16 atoms, 48 k-points): from 6 s (bands at 88 k-points) to 17 s (bands at 320 k-points) on 16 vCPUs (AMD EPYC), summing to 56 s.", "Our DFT code, r²SCAN single point with band energies (16 atoms, 48 k-points, bands at 1 k-point): 12 s on 4 vCPUs (AMD EPYC).", "BoltzTraP2, band interpolation and Boltzmann transport (16 atoms, 6 bands, 521 irreducible k-points): 10 s on 4 vCPUs (AMD EPYC).", "Together these used 16 vCPU-minutes."]}}